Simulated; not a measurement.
{"material": "amorphous SiO₂/largely crystalline HfO₂ with an oxide layer of 75% Lu and 25% Nb", "family": "dipole layers between amorphous silica and largely crystalline hafnia", "design": {"dopant": "Lu", "codopant": "Nb", "share": 25}, "added_cations_1e14_per_cm2": {"Lu": 5.44, "Nb": 1.81}, "method": "Learned potentials made this structure. NEP89 quenched the two films, and PET-MAD relaxed them, and then, with every mass set to 25 u, melted the middle of the stack at 5000 K, held it at 3200 K for 4.5 ps, cooled it to 1400 K in 9 ps and then to 100 K, and relaxed it. r²SCAN at 500 eV (PAW, Γ point, dipole correction) then relaxed it for up to 12 steps, towards 0.12 eV/Å. Atoms tagged 0 stayed where the potentials put them, and those tagged 2 moved as one body. The undoped stacks' and crystalline oxides' values were calculated beforehand in the DFT code, with the same PAW files. A threshold shift is the vacuum step of a blank, which is the same stack with a layer of HfO₂, less this stack's.", "check_against_measurements": "This method missed its check: for six elements, differences between mean shifts were 0.32 V off, where 0.25 was allowed and predicting no change gives 0.44. That supports a large change's direction, and not its size. The other quantities are unchecked. No measured shift was compared for Lu. No measured shift was compared for Nb.", "limits": "There is no silicon channel, gate metal or fixed charge, and the layer was put at the interface by hand. The potentials have no explicit long-range electrostatics. PET-MAD's energies favour large dipoles more than r²SCAN's do, so it probably exaggerates differences between layers. The slab's free faces can set its gap. The melt's height is fixed by an assumed volume for each oxide, which the added thickness mostly repeats.", "note": "This is one small glass. Its step scatters from glass to glass by 0.6 to 1.2 V, depending on the layer, so only the mean of many is a prediction. A state's shares are as the DFT code divides it among the atoms, and another division would give other shares.", "zero_of_the_shifts": "The blank only adds HfO₂ to HfO₂, which should shift nothing, yet its vacuum step lies 0.26 ± 0.05 V from that of the stack with no layer, for an unknown cause. So the zero of these shifts is unsure by about that much, and those from the blank were mostly more negative than the measured ones. This layer's mean shift is negative from the blank and positive from the stack with no layer, so the calculation doesn't show which way it moves a threshold.", "threshold_shift_of_all_cells_V": {"mean": -0.088, "standard_error": 0.078, "cells": 126, "mean_from_the_stack_with_no_layer": 0.186}, "r2SCAN": {"vacuum_step_hafnia_less_silica_eV": -0.121, "slab_gap_eV": 3.6, "highest_filled_state_shares": {"Si": 0.0, "O": 0.93, "Hf": 0.04, "Lu": 0.02, "Nb": 0.0}, "lowest_empty_state_shares": {"Si": 0.01, "O": 0.32, "Hf": 0.1, "Lu": 0.0, "Nb": 0.56}, "threshold_shift_V": -1.275, "largest_force_left_eV_per_angstrom": 0.548, "dopants": {"Lu": {"effective_coordination_number": 5.67, "oxygen_bond_angstrom": 2.226, "share_of_its_oxygens_on_Si": 0.38, "share_of_its_oxygens_on_Hf": 0.54}, "Nb": {"effective_coordination_number": 4.63, "oxygen_bond_angstrom": 1.921, "share_of_its_oxygens_on_Si": 0.1, "share_of_its_oxygens_on_Hf": 0.6}}, "Si_O_Si_bridges": 42, "oxygens_on_one_Si": 12, "O_O_bonds": 0}, "structure_from_the_learned_potentials": {"cell_angstrom": [10.5, 10.5, 29.0], "elements": "Si O O Si O O O O O O O O O O Si O O O O Si O Si O Si O O O Si O O Si O Si Si O O O O O Si O O Si Si Si Si Si O O O O O O Si Si O O O Si Si Si Si O O O O O O Si Si O O O O Hf O O Hf Hf O O Hf O O O O O Hf Hf O O Hf Hf O O Hf O O O O O Hf O O O Hf Hf Hf O O Hf O O O Hf O O O O O O O O Hf O Hf Hf Hf Hf O O O O O O O O Hf Hf Hf Hf O O O Lu Lu O O O O O Lu Lu O O O Lu O Lu Nb O O O Nb O O", "tags": "1001111100110100100000001010110110011001000101000001100100111100111110012212212222211111122211212111212122211212122211221122112121112212122211111111111111111111111111", "positions_angstrom": [[6.738, 4.671, 9.222], [6.033, 1.217, 6.243], [3.886, 8.082, 8.559], [0.395, 1.212, 16.505], [1.486, 1.302, 11.886], [9.524, 7.454, 10.559], [10.171, 0.607, 9.796], [5.701, 3.89, 10.22], [4.447, 2.524, 7.969], [1.002, 2.716, 5.206], [4.345, 2.181, 12.075], [6.24, 1.353, 10.454], [8.086, 0.843, 7.928], [1.52, 7.871, 9.759], [3.244, 1.565, 8.499], [6.092, 9.52, 7.775], [0.496, 4.586, 13.708], [9.304, 9.105, 7.977], [6.905, 5.936, 5.971], [1.547, 9.244, 5.81], [5.449, 5.414, 8.222], [9.769, 4.477, 8.438], [0.288, 3.91, 7.338], [2.596, 6.413, 5.933], [6.872, 10.377, 12.554], [10.462, 9.365, 5.53], [7.972, 9.869, 10.178], [6.982, 0.121, 6.945], [9.635, 6.826, 14.379], [1.464, 2.162, 15.777], [2.14, 1.703, 5.821], [9.109, 5.427, 12.223], [10.416, 5.998, 13.231], [4.805, 9.402, 8.746], [7.857, 9.764, 5.877], [8.09, 3.685, 8.906], [0.868, 6.902, 12.248], [8.753, 5.523, 7.748], [1.642, 5.239, 5.335], [3.078, 1.165, 11.612], [5.622, 3.816, 6.07], [9.032, 7.354, 5.914], [8.516, 5.862, 6.184], [6.62, 10.336, 10.937], [4.952, 2.414, 6.419], [0.121, 0.532, 11.404], [9.152, 8.893, 6.342], [4.192, 6.049, 5.913], [2.104, 0.169, 5.269], [2.278, 7.878, 5.228], [9.487, 4.816, 5.323], [3.009, 1.67, 10.063], [0.377, 9.423, 11.665], [5.515, 5.344, 6.586], [2.284, 7.912, 8.31], [5.392, 9.455, 10.281], [2.138, 6.531, 7.488], [2.01, 1.713, 7.457], [8.926, 10.378, 8.971], [0.511, 7.934, 11.03], [8.993, 5.937, 10.662], [5.775, 2.674, 11.246], [3.814, 0.082, 8.337], [1.738, 9.137, 7.413], [10.178, 5.032, 9.876], [9.535, 1.103, 12.449], [7.472, 5.843, 10.139], [3.497, 10.202, 12.273], [3.704, 9.805, 13.898], [0.465, 4.179, 5.748], [3.65, 2.209, 5.471], [1.751, 6.323, 15.784], [7.158, 10.138, 23.728], [1.91, 3.126, 23.745], [7.574, 8.352, 19.719], [1.91, 10.131, 23.733], [4.354, 6.624, 23.794], [1.439, 8.503, 19.485], [5.783, 3.127, 22.254], [9.598, 3.13, 23.791], [7.158, 3.134, 23.721], [0.538, 10.132, 22.261], [9.599, 6.634, 23.785], [2.652, 8.742, 14.58], [7.006, 5.015, 14.701], [6.433, 8.394, 18.079], [4.17, 8.937, 17.166], [9.584, 8.684, 16.798], [6.725, 5.016, 19.451], [1.91, 6.634, 23.744], [4.354, 3.121, 23.789], [0.54, 3.133, 22.27], [2.951, 4.783, 18.854], [0.552, 2.72, 20.145], [9.923, 4.881, 21.976], [4.57, 8.401, 19.139], [1.946, 8.379, 21.782], [0.647, 10.234, 20.178], [0.887, 1.082, 18.067], [9.181, 8.996, 18.647], [7.195, 8.381, 21.776], [9.942, 5.572, 18.906], [9.921, 8.383, 21.97], [0.54, 6.742, 20.082], [1.949, 4.884, 21.788], [8.453, 8.382, 23.358], [3.202, 1.374, 23.367], [9.576, 2.059, 19.06], [3.033, 7.044, 18.953], [7.196, 4.889, 21.772], [2.226, 1.284, 19.687], [4.353, 10.124, 23.792], [7.98, 10.096, 16.162], [9.599, 10.132, 23.784], [8.449, 1.382, 23.355], [7.193, 1.382, 21.77], [3.093, 9.667, 19.694], [5.836, 6.891, 20.119], [9.922, 1.385, 21.971], [4.666, 1.375, 21.97], [8.737, 3.894, 19.092], [5.728, 0.61, 16.157], [4.672, 4.878, 21.979], [3.202, 8.374, 23.367], [6.031, 3.301, 20.203], [5.263, 4.694, 16.443], [8.45, 4.881, 23.359], [6.062, 9.063, 16.155], [5.784, 10.127, 22.259], [5.161, 9.199, 14.312], [7.786, 1.12, 18.703], [5.897, 9.852, 20.101], [1.946, 1.386, 21.782], [4.67, 8.375, 21.976], [8.269, 6.48, 19.694], [7.16, 6.633, 23.738], [9.522, 2.057, 16.945], [0.54, 6.632, 22.267], [5.789, 6.628, 22.264], [3.205, 4.875, 23.372], [7.457, 1.595, 16.715], [7.748, 7.814, 15.732], [7.118, 5.444, 17.315], [3.093, 3.132, 19.811], [1.046, 4.326, 15.846], [8.588, 10.485, 13.911], [3.826, 1.198, 18.379], [9.62, 6.629, 17.223], [6.704, 2.995, 12.522], [7.808, 1.827, 14.643], [1.022, 4.666, 18.068], [3.683, 1.903, 16.407], [5.617, 1.625, 13.961], [4.911, 3.196, 15.104], [3.266, 4.052, 16.923], [6.119, 2.894, 17.423], [8.457, 3.676, 13.654], [1.208, 8.493, 17.405], [5.714, 1.467, 19.352], [2.836, 7.695, 16.177], [9.335, 4.356, 15.639], [10.44, 10.367, 15.703], [4.418, 6.599, 16.014], [8.225, 5.92, 15.811], [4.923, 5.089, 18.477], [3.618, 0.79, 14.527]]}, "structure_after_r2SCAN": {"cell_angstrom": [10.5, 10.5, 29.0], "elements": "Si O O Si O O O O O O O O O O Si O O O O Si O Si O Si O O O Si O O Si O Si Si O O O O O Si O O Si Si Si Si Si O O O O O O Si Si O O O Si Si Si Si O O O O O O Si Si O O O O Hf O O Hf Hf O O Hf O O O O O Hf Hf O O Hf Hf O O Hf O O O O O Hf O O O Hf Hf Hf O O Hf O O O Hf O O O O O O O O Hf O Hf Hf Hf Hf O O O O O O O O Hf Hf Hf Hf O O O Lu Lu O O O O O Lu Lu O O O Lu O Lu Nb O O O Nb O O", "tags": "1001111100110100100000001010110110011001000101000001100100111100111110012212212222211111122211212111212122211212122211221122112121112212122211111111111111111111111111", "positions_angstrom": [[6.744, 4.669, 9.201], [6.033, 1.217, 6.243], [3.886, 8.082, 8.559], [0.25, 0.948, 16.177], [1.438, 1.352, 11.888], [9.495, 7.529, 10.44], [10.188, 0.662, 9.724], [5.704, 3.845, 10.141], [4.447, 2.524, 7.969], [1.002, 2.716, 5.206], [4.339, 2.099, 11.921], [6.162, 1.255, 10.254], [8.086, 0.843, 7.928], [1.508, 7.964, 9.755], [3.244, 1.565, 8.499], [6.092, 9.52, 7.775], [0.322, 4.559, 13.469], [9.304, 9.105, 7.977], [6.905, 5.936, 5.971], [1.547, 9.244, 5.81], [5.449, 5.414, 8.222], [9.769, 4.477, 8.438], [0.288, 3.91, 7.338], [2.596, 6.413, 5.933], [6.796, 10.327, 12.441], [10.462, 9.365, 5.53], [8.008, 9.877, 10.159], [6.982, 0.121, 6.945], [9.658, 6.908, 14.368], [1.23, 1.964, 15.411], [2.14, 1.703, 5.821], [9.008, 5.587, 12.166], [10.329, 6.055, 13.16], [4.805, 9.402, 8.746], [7.857, 9.764, 5.877], [8.112, 3.681, 8.897], [0.792, 6.979, 12.195], [8.753, 5.523, 7.748], [1.642, 5.239, 5.335], [3.008, 1.167, 11.518], [5.622, 3.816, 6.07], [9.032, 7.354, 5.914], [8.516, 5.862, 6.184], [6.599, 10.285, 10.841], [4.952, 2.414, 6.419], [0.073, 0.64, 11.346], [9.152, 8.893, 6.342], [4.192, 6.049, 5.913], [2.104, 0.169, 5.269], [2.278, 7.878, 5.228], [9.487, 4.816, 5.323], [2.857, 1.744, 10.005], [0.203, 9.51, 11.654], [5.515, 5.344, 6.586], [2.284, 7.912, 8.31], [5.421, 9.334, 10.248], [2.138, 6.531, 7.488], [2.01, 1.713, 7.457], [8.944, 10.391, 8.949], [0.45, 8.02, 10.993], [8.957, 6.02, 10.604], [5.765, 2.575, 11.097], [3.814, 0.082, 8.337], [1.738, 9.137, 7.413], [10.156, 5.074, 9.865], [9.455, 1.313, 12.302], [7.444, 5.877, 10.066], [3.357, 10.107, 11.902], [3.547, 9.651, 13.51], [0.465, 4.179, 5.748], [3.65, 2.209, 5.471], [1.718, 6.079, 15.263], [6.663, 10.038, 23.26], [1.415, 3.027, 23.278], [7.3, 8.114, 19.284], [1.415, 10.031, 23.266], [3.858, 6.524, 23.327], [0.968, 8.285, 18.982], [5.288, 3.027, 21.786], [9.102, 3.031, 23.324], [6.662, 3.034, 23.254], [0.042, 10.032, 21.794], [9.104, 6.534, 23.318], [2.393, 8.654, 14.116], [7.047, 4.764, 14.192], [6.138, 8.309, 17.706], [3.844, 8.737, 16.763], [9.39, 8.213, 16.269], [6.434, 4.773, 19.068], [1.415, 6.534, 23.276], [3.859, 3.022, 23.322], [0.044, 3.033, 21.803], [2.651, 4.685, 18.577], [0.057, 2.747, 19.65], [9.428, 4.782, 21.508], [4.203, 8.307, 18.771], [1.451, 8.279, 21.314], [0.024, 10.226, 19.684], [0.94, 0.748, 17.641], [9.056, 8.597, 18.174], [6.699, 8.281, 21.309], [9.609, 5.089, 18.718], [9.426, 8.283, 21.502], [0.113, 6.59, 19.684], [1.454, 4.784, 21.321], [7.957, 8.282, 22.891], [2.707, 1.274, 22.899], [9.437, 1.351, 18.914], [2.651, 6.915, 18.729], [6.701, 4.789, 21.305], [2.088, 1.118, 19.278], [3.858, 10.024, 23.324], [7.833, 9.722, 15.664], [9.104, 10.032, 23.317], [7.954, 1.282, 22.888], [6.698, 1.282, 21.302], [2.591, 9.515, 19.28], [5.485, 6.803, 19.669], [9.427, 1.285, 21.504], [4.171, 1.275, 21.502], [8.2, 3.643, 18.797], [5.598, 0.328, 15.797], [4.176, 4.778, 21.511], [2.707, 8.274, 22.9], [5.504, 3.184, 19.795], [4.879, 4.57, 16.101], [7.954, 4.782, 22.891], [5.86, 8.744, 15.74], [5.289, 10.028, 21.792], [4.931, 8.92, 13.914], [7.589, 0.647, 18.426], [5.408, 9.736, 19.703], [1.451, 1.287, 21.314], [4.175, 8.276, 21.509], [7.949, 6.265, 19.285], [6.664, 6.533, 23.27], [9.379, 1.639, 16.81], [0.045, 6.532, 21.799], [5.294, 6.528, 21.796], [2.71, 4.775, 22.904], [7.313, 1.27, 16.469], [7.433, 7.398, 15.462], [6.738, 5.134, 16.922], [2.702, 3.001, 19.48], [0.905, 4.139, 15.589], [8.616, 10.372, 13.688], [3.693, 1.04, 18.083], [9.335, 6.202, 16.98], [6.748, 2.788, 12.325], [7.766, 1.662, 14.476], [0.801, 4.595, 17.73], [3.483, 1.689, 16.081], [5.599, 1.484, 13.772], [4.7, 3.034, 14.827], [2.984, 3.825, 16.616], [5.974, 2.56, 17.116], [8.607, 3.395, 13.354], [0.994, 8.164, 16.885], [5.593, 1.311, 18.998], [2.617, 7.567, 15.678], [9.209, 4.03, 15.385], [10.309, 10.135, 15.326], [4.294, 6.489, 15.596], [7.974, 5.536, 15.572], [4.59, 4.942, 18.098], [3.513, 0.632, 14.158]]}, "run_times": ["melt and quench of 2 cells with the learned potential PET-MAD, 64 runs (166 atoms): 3,004 to 6,030 s each on 4 vCPUs (AMD EPYC).", "r²SCAN relaxation, 127 runs (166 atoms): 113 to 1,209 s each on 16 vCPUs (AMD EPYC, Intel Xeon).", "HSE06 single point, 4 runs (166 atoms): 428 to 587 s each on 16 vCPUs (AMD EPYC)."]}